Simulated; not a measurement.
{"formula": "NaCl", "space_group": "Fm-3m", "property": "the elastic constants, and the bulk, shear and Young's moduli", "method": {"name": "small strains, starting from the crystal as relaxed in LDA", "program": "our DFT code", "run_in": "LDA", "as_run": ["Our DFT code strained the relaxed crystal, in LDA."], "in_general": "The cell is strained slightly along each independent direction, its atoms are relaxed, and the elastic constants are read from the stresses, in the ground state's own method and magnetic order. The moduli are Hill's means for a dense polycrystal at 0 K. They say how a perfect crystal gives at first, and nothing of when it yields or breaks. Our DFT code, VASP or ABINIT gives the forces and stresses, and our own scripts fit the constants to them. Outside our DFT code they also relax the atoms, and they correct VASP's stress for its cutoff."}, "notes": ["Our DFT code strained the relaxed crystal, in LDA."], "values": {"bulk_modulus_in_GPa": 32, "shear_modulus_in_GPa": 18, "Young's_modulus_in_GPa": 45}, "structure": {"cell": {"a": 5.463}, "sites": [["Na", "4a", 0, 0, 0], ["Cl", "4b", 0.5, 0.5, 0.5]], "relaxed_in": "LDA", "starting_structure": "a measured one from the Crystallography Open Database"}, "notes_on_the_results": {"notes": ["Elastic constants in GPa (atoms relaxed under strains of about 1%): C₁₁ = 70.5, C₁₂ = 13.1, C₄₄ = 12.9.", "A polycrystal, by Hill's mean: bulk modulus 32.2 GPa, shear modulus 17.9 GPa, Young's modulus 45.3 GPa, Poisson's ratio 0.27."]}, "run_times": {"this_calculation": ["Our DFT code, LDA relaxation in a fixed cell for the elastic constants, 2 runs (2 atoms, 432 k-points, 1 step): 1 s each on 4 vCPUs (Intel Xeon)."]}}